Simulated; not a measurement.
{"formula": "Nb2BSb", "space_group": "P6_3/mmc", "property": "electric field gradients and quadrupole couplings", "method": {"name": "r²SCAN", "program": "dft", "known_error": "In our tests on 74 crystals, 83 quadrupole couplings of various elements lay typically 10% from the measured ones, and within 25% four times in five, though small ones can be far off."}, "notes": ["The gradients are for atoms at rest. Vzz is the tensor's principal value of largest size. A coupling is the size of eQVzz/h, for the isotope's tabulated quadrupole moment Q (Stone, IAEA, INDC(NDS)-0833, 2021).", "Spin–orbit coupling is left out, which can move the gradients at and beside Sb. In our tests it moved some heavy elements' by next to nothing, and Bi's in Bi₂Se₃ by over half."], "caution": "Some of these results are doubtful; see the notes after them.", "structure": {"cell": {"a": 3.439, "c": 12.894}, "sites": [["Nb", "4f", "1/3", "2/3", 0.5903], ["B", "2a", 0, 0, 0], ["Sb", "2c", "1/3", "2/3", 0.25]], "relaxed_in": "r²SCAN", "starting_structure": "a calculated one from the Open Quantum Materials Database"}, "values": {"sites": {"Nb": {"Vzz_1e21_V_per_m2": 0.71, "asymmetry": 0.0, "isotope": "93Nb", "quadrupole_coupling_size_MHz": 5.46, "highest_NQR_line_MHz": 0.911}, "B": {"Vzz_1e21_V_per_m2": -0.01}, "Sb": {"Vzz_1e21_V_per_m2": -15.5, "asymmetry": 0.0, "Vzz_axis": "along c", "isotope": "121Sb", "quadrupole_coupling_size_MHz": 204, "highest_NQR_line_MHz": 61.1}}}, "ground_state": {"method": "r²SCAN", "program": "dft", "energy_above_hull_meV_per_atom": 75, "magnetic_order": "none"}, "notes_on_the_results": {"notes": ["By Löwdin's projections, Sb's p orbital along the axis of Vzz holds 1.24 electrons, and the two across it 1.10 each on average. These counts move charge from anions to cations, so they compare only between sites with like neighbours, and to about 0.03 electron. In our tests an imbalance of under 0.2 electron followed the gradient poorly.", "At Nb and B, a coarser mesh of k-points may change the gradient by up to a quarter, or by 0.04 × 10²¹ V/m² where it is small.", "At B the asymmetry comes out as 0.00, and 11B's coupling and highest NQR line as 0.0088 and 0.0044 MHz. Only Vzz is given as a value, and it shows only that the gradient is near zero, since in a metal so small a one may be mostly the k-mesh's noise."]}, "run_times": {"this_property": ["r²SCAN single point with electric field gradients (8 atoms, 4,032 k-points): 9 s on 16 vCPUs (AMD EPYC).", "r²SCAN single point with electric field gradients (8 atoms, 1,805 k-points): 14 s on 4 vCPUs (AMD EPYC).", "r²SCAN single point (8 atoms, 784 k-points): 11 s on 4 vCPUs (AMD EPYC).", "Together these used 4.1 vCPU-minutes."]}}